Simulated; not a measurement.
{"formula": "Ca5As8", "space_group": "C2/m", "property": "spin–orbit splittings at the band edges", "method": {"name": "r²SCAN with spin–orbit coupling", "program": "dft", "known_error": "In our tests on 11 semiconductors with no atom heavier than tellurium, r²SCAN's split-off energies were typically 5% under the measured ones (in Carrier and Wei, arXiv:cond-mat/0403409), while its gaps are usually too narrow, and its spin splittings have had only one test against measurement (Sakano et al., arXiv:1205.3005)."}, "notes": ["The bands, and so the gap, were made self-consistent with spin–orbit coupling, with no atom moved.", "The crystal has an inversion, which with time reversal keeps every level twofold, so no band's spins are split.", "Coordinates of k are in the reciprocal axes of the conventional cell."], "caution": "The crystal's structure or ground state is in some doubt; see the notes after the results.", "values": {"r²SCAN_gap_without_the_coupling_eV": 0.83, "r²SCAN_gap_with_the_coupling_eV": 0.78, "valence_top_at": "Γ", "conduction_bottom_at": "near k = (0.67, 0, −0.54)", "valence_spin_splitting_meV": 0, "valence_spin_splitting_coefficient_α_eV_Å": 0, "conduction_spin_splitting_meV": 0, "conduction_spin_splitting_coefficient_α_eV_Å": 0}, "structure": {"cell": {"a": 7.152, "b": 12.343, "c": 7.767, "beta": 107.89}, "sites": [["Ca", "2a", 0, 0, 0], ["Ca", "4g", 0, 0.3277, 0], ["Ca", "4h", 0, 0.1658, 0.5], ["As", "4i", 0.2596, 0, 0.7498], ["As", "4i", 0.4446, 0, 0.3295], ["As", "8j", 0.2439, 0.3376, 0.7467]], "relaxed_in": "r²SCAN+rVV10", "starting_structure": "a guess, made by putting other elements into another crystal's structure, and relaxing or resizing it with learned potentials"}, "ground_state": {"method": "r²SCAN+rVV10", "program": "dft", "energy_above_hull_meV_per_atom": 17, "magnetic_order": "none"}, "notes_on_the_results": {"notes": ["Without the coupling, neither edge is a threefold level that lies clear of the other bands, so no split-off energy is given.", "The remaining notes are on the crystal's structure and ground state.", "At its size, the gap in r²SCAN+rVV10 is typically 20 to 40% too narrow, by our tests, and can be under half the real one."]}, "run_times": {"this_property": ["r²SCAN single point (13 atoms, 30 k-points): 14 s on 4 vCPUs (AMD EPYC).", "r²SCAN single point (13 atoms, 135 k-points): 10 s on 16 vCPUs (AMD EPYC).", "r²SCAN single point with band energies, 2 runs (13 atoms, 84 k-points): 11 s (bands at 26 k-points) and 23 s (bands at 136 k-points) on 16 vCPUs (AMD EPYC).", "r²SCAN single point with band energies (13 atoms, 84 k-points, bands at 20 k-points): 32 s on 4 vCPUs (AMD EPYC).", "r²SCAN+SOC single point with band energies (13 atoms, 48 k-points, with a search for the band edges over many further k-points): 25 s on 16 vCPUs (AMD EPYC).", "Together these used 21 vCPU-minutes."]}}